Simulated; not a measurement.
{"series": "Trapped holes in amorphous In–Ga–Zn oxide (In:Ga:Zn = 5:1:6)", "what_changes": "the site", "about": "These values are gathered from the members' own records, and the series may have further members that aren't given here. A pair of members is compared in the methods that have both. The methods disagree on it if two put it in opposite orders, each by more than any stated margin, and it's otherwise too close to tell if one is within that margin. Signs are counted likewise. A percentage is null where the mean size is within the margin. Agreement between methods doesn't show that they're right.", "quantities": [{"quantity": "the level (+2/0) from the conduction edge, in eV", "methods_and_checks": ["Plane-wave PAW DFT in our DFT code, in periodic amorphous cells of about 72 metal atoms that a learned potential quenched and r²SCAN relaxed. r²SCAN found the structures, and the hybrids are single points there. DD-PBE0 has 1/ε∞ of exact exchange, and HISS is a double range-separated hybrid. Each site is an O that was chosen for having the largest share of its cell's highest filled level in r²SCAN. \"HSE06, relaxed\" is no single point, but has each structure converged again in HSE06. At each charge DFT relaxed starting structures about the site. Where a first round of those gave a form of the wanted sort, with an even number of electrons, a learned potential proposed more. The lowest form of that sort was taken, which needn't be the lowest in the cell. Where hops were searched, it then settled, step by step, into any lower minimum that it reaches with its charge kept, either over less than 0.2 eV or, if that minimum is no hop away, by a way no higher than its lowest hop. The film wasn't annealed about it. No atom comes or goes, and charge 0 is the perfect film. At +2 two O are bonded, as a peroxide. The first starts lay within about 3.5 Å of the chosen O, and were followed wherever they relaxed to. At +1 one hole is trapped, within 4.2 Å of the chosen O, and may lie on other atoms. A single hole counts as trapped if two atoms have at least 0.45 of its spin in r²SCAN, by Hirshfeld's moments. r²SCAN tends to spread a hole, and to distort the film too little about it. It may find none where a hybrid would, and the hybrids' single points may bind one too weakly. That, or a missed form, would make the correlation energy U too low. So a hole was also relaxed in HSE06 directly, with the metals pushed back from one O near the defect, and the spin set there. It began from r²SCAN's lowest minimum, or from the form with no hole, and r²SCAN's starts may include its result. In \"HSE06, relaxed\", levels and comparisons between sites take the lower of the two forms, unless that hole went over 4.2 Å away. Where it's over 0.1 eV the lower, those comparisons leave out the other methods' values that involve this charge, as a film's means always do. They leave out those values in every method where HSE06's hole didn't stay at the defect, and r²SCAN's lies over 0.2 eV above one that spread or went elsewhere. A formation energy has the Fermi level at the same method's conduction edge and has Kumagai and Oba's correction for a charge's images. A level (q/q′) is the Fermi level at which those charges' lowest forms tie. Unless they say otherwise, levels are counted from the same method's conduction edge in the perfect cell, with its atoms at rest, so a positive one is in the band. The valence edge is that cell's highest filled level, and a level under it means that the holes would rather be in the band. Two charges' forms may lie at different places, and what is calculated from both then includes the energy of that move. A site that has no such form, as one that traps nothing, has no value. At 30 sites of ten such defects in three compositions, r²SCAN's search was repeated with up to twice the starts and other random shakes. Of their 55 forms, 51 kept their energy within 0.05 eV. The other four differed by 0.3 to 0.5 eV (20 to 35% of r²SCAN's mean gap), two each way, so a search can miss a lower form. In cells four times as large, relaxed again in r²SCAN at the lower cutoff and with no new search, 55 formation energies moved by 0.13 eV, and 39 levels by 0.12 (root mean squares; both about 9% of that gap). Those of charged added O, of two holes and of two trapped electrons moved by up to 0.5. One lone hole spread further there. At the same structures, 16 r²SCAN levels differed in VASP by 0.04 eV, and 47 formation energies by 0.08 (root mean squares; 3 and 6% of that gap). From each method's conduction edge, 27 two-electron levels of added O, and of N, F or Cl in an O's place, lay on average 0.60 eV higher in r²SCAN than in the RPA with G₀W₀'s edge, and 0.42 higher in HSE06 (20 and 14% of G₀W₀'s gap). DD-PBE0's and HISS's differed from the RPA's by 2 and 4% of it (root mean squares). No energy or level of this defect in an amorphous film was compared with a measurement, so those and their trends with composition are unchecked. We found no sound measured energy of a peroxide of In, Ga or Zn. In crystals, the enthalpies of making Li₂O₂, SrO₂ and BaO₂ from their metals' oxides and O₂ were compared with measured ones, at 298 K and with r²SCAN's harmonic modes. HSE06's were too high by 0.29 eV for each added O (a root mean square; 49% of their size), which misses our bar of 0.2 eV, DD-PBE0's by 49%, HISS's by 41% and r²SCAN's by 27%. HSE06's changes between metals were off by 17% of the measured changes, within our bar of 50%. In crystalline β-Ga₂O₃ a spin resonance is put down to a hole that traps itself on one O, though that is disputed. r²SCAN's search found none there, which is a miss. HSE06's direct relaxation was added after that, and so doesn't count, but traps one, with its level 0.14 eV (3% of the gap) over the valence edge. HSE06's gap of amorphous InGaZnO₄ is 21% under measured ones, and DD-PBE0's and HISS's are 8 to 9% over."], "members": [{"member": "cell 1, site 97", "r²SCAN": -1.09, "HSE06": -1.22, "DD-PBE0": -1.55, "HISS": -1.65, "HSE06, relaxed": -1.25}, {"member": "cell 2, site 127", "note": "Its defect led to a lower form of the cell.", "r²SCAN": -1.29, "HSE06": -1.39, "DD-PBE0": -1.71, "HISS": -1.73, "HSE06, relaxed": -1.41}, {"member": "cell 3, site 90", "r²SCAN": -1.25, "HSE06": -1.43, "DD-PBE0": -1.75, "HISS": -1.83, "HSE06, relaxed": -1.45}, {"member": "cell 4, site 129", "r²SCAN": -1.25, "HSE06": -1.42, "DD-PBE0": -1.75, "HISS": -1.85, "HSE06, relaxed": -1.44}, {"member": "cell 5, site 144", "r²SCAN": -1.12, "HSE06": -1.31, "DD-PBE0": -1.65, "HISS": -1.83, "HSE06, relaxed": -1.34}, {"member": "cell 6, site 122", "r²SCAN": -1.48, "HSE06": -1.63, "DD-PBE0": -1.96, "HISS": -2.06, "HSE06, relaxed": -1.65}, {"member": "cell 7, site 127", "r²SCAN": -1.29, "HSE06": -1.43, "DD-PBE0": -1.76, "HISS": -1.85, "HSE06, relaxed": -1.43}], "agreement": {"margin": 0.05, "all methods": {"on_each_member's_sign": {"agree": 7, "disagree": 0}, "on_each_pair's_order": {"agree": 10, "disagree": 1, "too_close_to_tell": 10}}, "HSE06 against r²SCAN": {"on_each_member's_sign": {"agree": 7, "disagree": 0}, "on_each_pair's_order": {"agree": 14, "disagree": 0, "too_close_to_tell": 7}, "mean_difference": -0.151, "mean_absolute_difference_as_percent_of_the_mean_size": 12.1, "mean_absolute_difference_in_changes_between_members_as_percent_of_their_mean_size": 25.8}, "DD-PBE0 against r²SCAN": {"on_each_member's_sign": {"agree": 7, "disagree": 0}, "on_each_pair's_order": {"agree": 14, "disagree": 0, "too_close_to_tell": 7}, "mean_difference": -0.48, "mean_absolute_difference_as_percent_of_the_mean_size": 38.3, "mean_absolute_difference_in_changes_between_members_as_percent_of_their_mean_size": 28.4}, "HISS against r²SCAN": {"on_each_member's_sign": {"agree": 7, "disagree": 0}, "on_each_pair's_order": {"agree": 10, "disagree": 1, "too_close_to_tell": 10}, "mean_difference": -0.576, "mean_absolute_difference_as_percent_of_the_mean_size": 46.0, "mean_absolute_difference_in_changes_between_members_as_percent_of_their_mean_size": 58.7}, "HSE06, relaxed against r²SCAN": {"on_each_member's_sign": {"agree": 7, "disagree": 0}, "on_each_pair's_order": {"agree": 14, "disagree": 0, "too_close_to_tell": 7}, "mean_difference": -0.171, "mean_absolute_difference_as_percent_of_the_mean_size": 13.7, "mean_absolute_difference_in_changes_between_members_as_percent_of_their_mean_size": 29.0}}}, {"quantity": "the level (+2/+1) from the conduction edge, in eV", "methods_and_checks": ["Plane-wave PAW DFT in our DFT code, in periodic amorphous cells of about 72 metal atoms that a learned potential quenched and r²SCAN relaxed. r²SCAN found the structures, and the hybrids are single points there. DD-PBE0 has 1/ε∞ of exact exchange, and HISS is a double range-separated hybrid. Each site is an O that was chosen for having the largest share of its cell's highest filled level in r²SCAN. \"HSE06, relaxed\" is no single point, but has each structure converged again in HSE06. At each charge DFT relaxed starting structures about the site. Where a first round of those gave a form of the wanted sort, with an even number of electrons, a learned potential proposed more. The lowest form of that sort was taken, which needn't be the lowest in the cell. Where hops were searched, it then settled, step by step, into any lower minimum that it reaches with its charge kept, either over less than 0.2 eV or, if that minimum is no hop away, by a way no higher than its lowest hop. The film wasn't annealed about it. No atom comes or goes, and charge 0 is the perfect film. At +2 two O are bonded, as a peroxide. The first starts lay within about 3.5 Å of the chosen O, and were followed wherever they relaxed to. At +1 one hole is trapped, within 4.2 Å of the chosen O, and may lie on other atoms. A single hole counts as trapped if two atoms have at least 0.45 of its spin in r²SCAN, by Hirshfeld's moments. r²SCAN tends to spread a hole, and to distort the film too little about it. It may find none where a hybrid would, and the hybrids' single points may bind one too weakly. That, or a missed form, would make the correlation energy U too low. So a hole was also relaxed in HSE06 directly, with the metals pushed back from one O near the defect, and the spin set there. It began from r²SCAN's lowest minimum, or from the form with no hole, and r²SCAN's starts may include its result. In \"HSE06, relaxed\", levels and comparisons between sites take the lower of the two forms, unless that hole went over 4.2 Å away. Where it's over 0.1 eV the lower, those comparisons leave out the other methods' values that involve this charge, as a film's means always do. They leave out those values in every method where HSE06's hole didn't stay at the defect, and r²SCAN's lies over 0.2 eV above one that spread or went elsewhere. A formation energy has the Fermi level at the same method's conduction edge and has Kumagai and Oba's correction for a charge's images. A level (q/q′) is the Fermi level at which those charges' lowest forms tie. Unless they say otherwise, levels are counted from the same method's conduction edge in the perfect cell, with its atoms at rest, so a positive one is in the band. The valence edge is that cell's highest filled level, and a level under it means that the holes would rather be in the band. Two charges' forms may lie at different places, and what is calculated from both then includes the energy of that move. A site that has no such form, as one that traps nothing, has no value. At 30 sites of ten such defects in three compositions, r²SCAN's search was repeated with up to twice the starts and other random shakes. Of their 55 forms, 51 kept their energy within 0.05 eV. The other four differed by 0.3 to 0.5 eV (20 to 35% of r²SCAN's mean gap), two each way, so a search can miss a lower form. In cells four times as large, relaxed again in r²SCAN at the lower cutoff and with no new search, 55 formation energies moved by 0.13 eV, and 39 levels by 0.12 (root mean squares; both about 9% of that gap). Those of charged added O, of two holes and of two trapped electrons moved by up to 0.5. One lone hole spread further there. At the same structures, 16 r²SCAN levels differed in VASP by 0.04 eV, and 47 formation energies by 0.08 (root mean squares; 3 and 6% of that gap). From each method's conduction edge, 27 two-electron levels of added O, and of N, F or Cl in an O's place, lay on average 0.60 eV higher in r²SCAN than in the RPA with G₀W₀'s edge, and 0.42 higher in HSE06 (20 and 14% of G₀W₀'s gap). DD-PBE0's and HISS's differed from the RPA's by 2 and 4% of it (root mean squares). No energy or level of this defect in an amorphous film was compared with a measurement, so those and their trends with composition are unchecked. We found no sound measured energy of a peroxide of In, Ga or Zn. In crystals, the enthalpies of making Li₂O₂, SrO₂ and BaO₂ from their metals' oxides and O₂ were compared with measured ones, at 298 K and with r²SCAN's harmonic modes. HSE06's were too high by 0.29 eV for each added O (a root mean square; 49% of their size), which misses our bar of 0.2 eV, DD-PBE0's by 49%, HISS's by 41% and r²SCAN's by 27%. HSE06's changes between metals were off by 17% of the measured changes, within our bar of 50%. In crystalline β-Ga₂O₃ a spin resonance is put down to a hole that traps itself on one O, though that is disputed. r²SCAN's search found none there, which is a miss. HSE06's direct relaxation was added after that, and so doesn't count, but traps one, with its level 0.14 eV (3% of the gap) over the valence edge. HSE06's gap of amorphous InGaZnO₄ is 21% under measured ones, and DD-PBE0's and HISS's are 8 to 9% over."], "members": [{"member": "cell 1, site 97", "HSE06, relaxed": -1.03}, {"member": "cell 2, site 127", "note": "Its defect led to a lower form of the cell. Its charges' forms lie 4.7 Å apart.", "HSE06, relaxed": -0.94}, {"member": "cell 3, site 90", "note": "Its charges' forms lie 3.6 Å apart.", "HSE06, relaxed": -1.04}, {"member": "cell 4, site 129", "r²SCAN": -0.87, "HSE06": -0.81, "DD-PBE0": -1.13, "HISS": -1.16, "HSE06, relaxed": -0.93}, {"member": "cell 5, site 144", "note": "Its charges' forms lie 3.6 Å apart.", "HSE06, relaxed": -0.73}, {"member": "cell 6, site 122", "HSE06, relaxed": -1.28}, {"member": "cell 7, site 127", "HSE06, relaxed": -0.95}]}, {"quantity": "the level (+1/0) from the conduction edge, in eV", "methods_and_checks": ["Plane-wave PAW DFT in our DFT code, in periodic amorphous cells of about 72 metal atoms that a learned potential quenched and r²SCAN relaxed. r²SCAN found the structures, and the hybrids are single points there. DD-PBE0 has 1/ε∞ of exact exchange, and HISS is a double range-separated hybrid. Each site is an O that was chosen for having the largest share of its cell's highest filled level in r²SCAN. \"HSE06, relaxed\" is no single point, but has each structure converged again in HSE06. At each charge DFT relaxed starting structures about the site. Where a first round of those gave a form of the wanted sort, with an even number of electrons, a learned potential proposed more. The lowest form of that sort was taken, which needn't be the lowest in the cell. Where hops were searched, it then settled, step by step, into any lower minimum that it reaches with its charge kept, either over less than 0.2 eV or, if that minimum is no hop away, by a way no higher than its lowest hop. The film wasn't annealed about it. No atom comes or goes, and charge 0 is the perfect film. At +2 two O are bonded, as a peroxide. The first starts lay within about 3.5 Å of the chosen O, and were followed wherever they relaxed to. At +1 one hole is trapped, within 4.2 Å of the chosen O, and may lie on other atoms. A single hole counts as trapped if two atoms have at least 0.45 of its spin in r²SCAN, by Hirshfeld's moments. r²SCAN tends to spread a hole, and to distort the film too little about it. It may find none where a hybrid would, and the hybrids' single points may bind one too weakly. That, or a missed form, would make the correlation energy U too low. So a hole was also relaxed in HSE06 directly, with the metals pushed back from one O near the defect, and the spin set there. It began from r²SCAN's lowest minimum, or from the form with no hole, and r²SCAN's starts may include its result. In \"HSE06, relaxed\", levels and comparisons between sites take the lower of the two forms, unless that hole went over 4.2 Å away. Where it's over 0.1 eV the lower, those comparisons leave out the other methods' values that involve this charge, as a film's means always do. They leave out those values in every method where HSE06's hole didn't stay at the defect, and r²SCAN's lies over 0.2 eV above one that spread or went elsewhere. A formation energy has the Fermi level at the same method's conduction edge and has Kumagai and Oba's correction for a charge's images. A level (q/q′) is the Fermi level at which those charges' lowest forms tie. Unless they say otherwise, levels are counted from the same method's conduction edge in the perfect cell, with its atoms at rest, so a positive one is in the band. The valence edge is that cell's highest filled level, and a level under it means that the holes would rather be in the band. Two charges' forms may lie at different places, and what is calculated from both then includes the energy of that move. A site that has no such form, as one that traps nothing, has no value. At 30 sites of ten such defects in three compositions, r²SCAN's search was repeated with up to twice the starts and other random shakes. Of their 55 forms, 51 kept their energy within 0.05 eV. The other four differed by 0.3 to 0.5 eV (20 to 35% of r²SCAN's mean gap), two each way, so a search can miss a lower form. In cells four times as large, relaxed again in r²SCAN at the lower cutoff and with no new search, 55 formation energies moved by 0.13 eV, and 39 levels by 0.12 (root mean squares; both about 9% of that gap). Those of charged added O, of two holes and of two trapped electrons moved by up to 0.5. One lone hole spread further there. At the same structures, 16 r²SCAN levels differed in VASP by 0.04 eV, and 47 formation energies by 0.08 (root mean squares; 3 and 6% of that gap). From each method's conduction edge, 27 two-electron levels of added O, and of N, F or Cl in an O's place, lay on average 0.60 eV higher in r²SCAN than in the RPA with G₀W₀'s edge, and 0.42 higher in HSE06 (20 and 14% of G₀W₀'s gap). DD-PBE0's and HISS's differed from the RPA's by 2 and 4% of it (root mean squares). No energy or level of this defect in an amorphous film was compared with a measurement, so those and their trends with composition are unchecked. We found no sound measured energy of a peroxide of In, Ga or Zn. In crystals, the enthalpies of making Li₂O₂, SrO₂ and BaO₂ from their metals' oxides and O₂ were compared with measured ones, at 298 K and with r²SCAN's harmonic modes. HSE06's were too high by 0.29 eV for each added O (a root mean square; 49% of their size), which misses our bar of 0.2 eV, DD-PBE0's by 49%, HISS's by 41% and r²SCAN's by 27%. HSE06's changes between metals were off by 17% of the measured changes, within our bar of 50%. In crystalline β-Ga₂O₃ a spin resonance is put down to a hole that traps itself on one O, though that is disputed. r²SCAN's search found none there, which is a miss. HSE06's direct relaxation was added after that, and so doesn't count, but traps one, with its level 0.14 eV (3% of the gap) over the valence edge. HSE06's gap of amorphous InGaZnO₄ is 21% under measured ones, and DD-PBE0's and HISS's are 8 to 9% over."], "members": [{"member": "cell 1, site 97", "HSE06, relaxed": -1.46}, {"member": "cell 2, site 127", "note": "Its defect led to a lower form of the cell.", "HSE06, relaxed": -1.88}, {"member": "cell 3, site 90", "HSE06, relaxed": -1.87}, {"member": "cell 4, site 129", "r²SCAN": -1.63, "HSE06": -2.03, "DD-PBE0": -2.37, "HISS": -2.54, "HSE06, relaxed": -1.95}, {"member": "cell 5, site 144", "HSE06, relaxed": -1.95}, {"member": "cell 6, site 122", "HSE06, relaxed": -2.02}, {"member": "cell 7, site 127", "HSE06, relaxed": -1.91}]}, {"quantity": "the level (+2/0) over the valence edge, in eV", "methods_and_checks": ["Plane-wave PAW DFT in our DFT code, in periodic amorphous cells of about 72 metal atoms that a learned potential quenched and r²SCAN relaxed. r²SCAN found the structures, and the hybrids are single points there. DD-PBE0 has 1/ε∞ of exact exchange, and HISS is a double range-separated hybrid. Each site is an O that was chosen for having the largest share of its cell's highest filled level in r²SCAN. \"HSE06, relaxed\" is no single point, but has each structure converged again in HSE06. At each charge DFT relaxed starting structures about the site. Where a first round of those gave a form of the wanted sort, with an even number of electrons, a learned potential proposed more. The lowest form of that sort was taken, which needn't be the lowest in the cell. Where hops were searched, it then settled, step by step, into any lower minimum that it reaches with its charge kept, either over less than 0.2 eV or, if that minimum is no hop away, by a way no higher than its lowest hop. The film wasn't annealed about it. No atom comes or goes, and charge 0 is the perfect film. At +2 two O are bonded, as a peroxide. The first starts lay within about 3.5 Å of the chosen O, and were followed wherever they relaxed to. At +1 one hole is trapped, within 4.2 Å of the chosen O, and may lie on other atoms. A single hole counts as trapped if two atoms have at least 0.45 of its spin in r²SCAN, by Hirshfeld's moments. r²SCAN tends to spread a hole, and to distort the film too little about it. It may find none where a hybrid would, and the hybrids' single points may bind one too weakly. That, or a missed form, would make the correlation energy U too low. So a hole was also relaxed in HSE06 directly, with the metals pushed back from one O near the defect, and the spin set there. It began from r²SCAN's lowest minimum, or from the form with no hole, and r²SCAN's starts may include its result. In \"HSE06, relaxed\", levels and comparisons between sites take the lower of the two forms, unless that hole went over 4.2 Å away. Where it's over 0.1 eV the lower, those comparisons leave out the other methods' values that involve this charge, as a film's means always do. They leave out those values in every method where HSE06's hole didn't stay at the defect, and r²SCAN's lies over 0.2 eV above one that spread or went elsewhere. A formation energy has the Fermi level at the same method's conduction edge and has Kumagai and Oba's correction for a charge's images. A level (q/q′) is the Fermi level at which those charges' lowest forms tie. Unless they say otherwise, levels are counted from the same method's conduction edge in the perfect cell, with its atoms at rest, so a positive one is in the band. The valence edge is that cell's highest filled level, and a level under it means that the holes would rather be in the band. Two charges' forms may lie at different places, and what is calculated from both then includes the energy of that move. A site that has no such form, as one that traps nothing, has no value. At 30 sites of ten such defects in three compositions, r²SCAN's search was repeated with up to twice the starts and other random shakes. Of their 55 forms, 51 kept their energy within 0.05 eV. The other four differed by 0.3 to 0.5 eV (20 to 35% of r²SCAN's mean gap), two each way, so a search can miss a lower form. In cells four times as large, relaxed again in r²SCAN at the lower cutoff and with no new search, 55 formation energies moved by 0.13 eV, and 39 levels by 0.12 (root mean squares; both about 9% of that gap). Those of charged added O, of two holes and of two trapped electrons moved by up to 0.5. One lone hole spread further there. At the same structures, 16 r²SCAN levels differed in VASP by 0.04 eV, and 47 formation energies by 0.08 (root mean squares; 3 and 6% of that gap). From each method's conduction edge, 27 two-electron levels of added O, and of N, F or Cl in an O's place, lay on average 0.60 eV higher in r²SCAN than in the RPA with G₀W₀'s edge, and 0.42 higher in HSE06 (20 and 14% of G₀W₀'s gap). DD-PBE0's and HISS's differed from the RPA's by 2 and 4% of it (root mean squares). No energy or level of this defect in an amorphous film was compared with a measurement, so those and their trends with composition are unchecked. We found no sound measured energy of a peroxide of In, Ga or Zn. In crystals, the enthalpies of making Li₂O₂, SrO₂ and BaO₂ from their metals' oxides and O₂ were compared with measured ones, at 298 K and with r²SCAN's harmonic modes. HSE06's were too high by 0.29 eV for each added O (a root mean square; 49% of their size), which misses our bar of 0.2 eV, DD-PBE0's by 49%, HISS's by 41% and r²SCAN's by 27%. HSE06's changes between metals were off by 17% of the measured changes, within our bar of 50%. In crystalline β-Ga₂O₃ a spin resonance is put down to a hole that traps itself on one O, though that is disputed. r²SCAN's search found none there, which is a miss. HSE06's direct relaxation was added after that, and so doesn't count, but traps one, with its level 0.14 eV (3% of the gap) over the valence edge. HSE06's gap of amorphous InGaZnO₄ is 21% under measured ones, and DD-PBE0's and HISS's are 8 to 9% over."], "members": [{"member": "cell 1, site 97", "r²SCAN": -0.07, "HSE06": 0.89, "DD-PBE0": 1.31, "HISS": 1.37, "HSE06, relaxed": 0.93}, {"member": "cell 2, site 127", "note": "Its defect led to a lower form of the cell.", "r²SCAN": -0.22, "HSE06": 0.75, "DD-PBE0": 1.17, "HISS": 1.3, "HSE06, relaxed": 0.76}, {"member": "cell 3, site 90", "r²SCAN": -0.28, "HSE06": 0.65, "DD-PBE0": 1.07, "HISS": 1.12, "HSE06, relaxed": 0.68}, {"member": "cell 4, site 129", "r²SCAN": -0.13, "HSE06": 0.8, "DD-PBE0": 1.22, "HISS": 1.27, "HSE06, relaxed": 0.84}, {"member": "cell 5, site 144", "r²SCAN": -0.02, "HSE06": 0.85, "DD-PBE0": 1.26, "HISS": 1.2, "HSE06, relaxed": 0.88}, {"member": "cell 6, site 122", "r²SCAN": -0.38, "HSE06": 0.59, "DD-PBE0": 1.01, "HISS": 1.04, "HSE06, relaxed": 0.64}, {"member": "cell 7, site 127", "r²SCAN": -0.17, "HSE06": 0.77, "DD-PBE0": 1.19, "HISS": 1.25, "HSE06, relaxed": 0.82}], "agreement": {"margin": 0.05, "all methods": {"on_each_member's_sign": {"agree": 0, "disagree": 6, "too_close_to_tell": 1}, "on_each_pair's_order": {"agree": 13, "disagree": 2, "too_close_to_tell": 6}}, "HSE06 against r²SCAN": {"on_each_member's_sign": {"agree": 0, "disagree": 6, "too_close_to_tell": 1}, "on_each_pair's_order": {"agree": 16, "disagree": 0, "too_close_to_tell": 5}, "mean_difference": 0.939, "mean_absolute_difference_as_percent_of_the_mean_size": 517.3, "mean_absolute_difference_in_changes_between_members_as_percent_of_their_mean_size": 25.8}, "DD-PBE0 against r²SCAN": {"on_each_member's_sign": {"agree": 0, "disagree": 6, "too_close_to_tell": 1}, "on_each_pair's_order": {"agree": 16, "disagree": 0, "too_close_to_tell": 5}, "mean_difference": 1.36, "mean_absolute_difference_as_percent_of_the_mean_size": 748.0, "mean_absolute_difference_in_changes_between_members_as_percent_of_their_mean_size": 27.7}, "HISS against r²SCAN": {"on_each_member's_sign": {"agree": 0, "disagree": 6, "too_close_to_tell": 1}, "on_each_pair's_order": {"agree": 14, "disagree": 2, "too_close_to_tell": 5}, "mean_difference": 1.4, "mean_absolute_difference_as_percent_of_the_mean_size": 773.2, "mean_absolute_difference_in_changes_between_members_as_percent_of_their_mean_size": 62.9}, "HSE06, relaxed against r²SCAN": {"on_each_member's_sign": {"agree": 0, "disagree": 6, "too_close_to_tell": 1}, "on_each_pair's_order": {"agree": 16, "disagree": 0, "too_close_to_tell": 5}, "mean_difference": 0.974, "mean_absolute_difference_as_percent_of_the_mean_size": 537.0, "mean_absolute_difference_in_changes_between_members_as_percent_of_their_mean_size": 28.9}}}, {"quantity": "the level (+2/+1) over the valence edge, in eV", "methods_and_checks": ["Plane-wave PAW DFT in our DFT code, in periodic amorphous cells of about 72 metal atoms that a learned potential quenched and r²SCAN relaxed. r²SCAN found the structures, and the hybrids are single points there. DD-PBE0 has 1/ε∞ of exact exchange, and HISS is a double range-separated hybrid. Each site is an O that was chosen for having the largest share of its cell's highest filled level in r²SCAN. \"HSE06, relaxed\" is no single point, but has each structure converged again in HSE06. At each charge DFT relaxed starting structures about the site. Where a first round of those gave a form of the wanted sort, with an even number of electrons, a learned potential proposed more. The lowest form of that sort was taken, which needn't be the lowest in the cell. Where hops were searched, it then settled, step by step, into any lower minimum that it reaches with its charge kept, either over less than 0.2 eV or, if that minimum is no hop away, by a way no higher than its lowest hop. The film wasn't annealed about it. No atom comes or goes, and charge 0 is the perfect film. At +2 two O are bonded, as a peroxide. The first starts lay within about 3.5 Å of the chosen O, and were followed wherever they relaxed to. At +1 one hole is trapped, within 4.2 Å of the chosen O, and may lie on other atoms. A single hole counts as trapped if two atoms have at least 0.45 of its spin in r²SCAN, by Hirshfeld's moments. r²SCAN tends to spread a hole, and to distort the film too little about it. It may find none where a hybrid would, and the hybrids' single points may bind one too weakly. That, or a missed form, would make the correlation energy U too low. So a hole was also relaxed in HSE06 directly, with the metals pushed back from one O near the defect, and the spin set there. It began from r²SCAN's lowest minimum, or from the form with no hole, and r²SCAN's starts may include its result. In \"HSE06, relaxed\", levels and comparisons between sites take the lower of the two forms, unless that hole went over 4.2 Å away. Where it's over 0.1 eV the lower, those comparisons leave out the other methods' values that involve this charge, as a film's means always do. They leave out those values in every method where HSE06's hole didn't stay at the defect, and r²SCAN's lies over 0.2 eV above one that spread or went elsewhere. A formation energy has the Fermi level at the same method's conduction edge and has Kumagai and Oba's correction for a charge's images. A level (q/q′) is the Fermi level at which those charges' lowest forms tie. Unless they say otherwise, levels are counted from the same method's conduction edge in the perfect cell, with its atoms at rest, so a positive one is in the band. The valence edge is that cell's highest filled level, and a level under it means that the holes would rather be in the band. Two charges' forms may lie at different places, and what is calculated from both then includes the energy of that move. A site that has no such form, as one that traps nothing, has no value. At 30 sites of ten such defects in three compositions, r²SCAN's search was repeated with up to twice the starts and other random shakes. Of their 55 forms, 51 kept their energy within 0.05 eV. The other four differed by 0.3 to 0.5 eV (20 to 35% of r²SCAN's mean gap), two each way, so a search can miss a lower form. In cells four times as large, relaxed again in r²SCAN at the lower cutoff and with no new search, 55 formation energies moved by 0.13 eV, and 39 levels by 0.12 (root mean squares; both about 9% of that gap). Those of charged added O, of two holes and of two trapped electrons moved by up to 0.5. One lone hole spread further there. At the same structures, 16 r²SCAN levels differed in VASP by 0.04 eV, and 47 formation energies by 0.08 (root mean squares; 3 and 6% of that gap). From each method's conduction edge, 27 two-electron levels of added O, and of N, F or Cl in an O's place, lay on average 0.60 eV higher in r²SCAN than in the RPA with G₀W₀'s edge, and 0.42 higher in HSE06 (20 and 14% of G₀W₀'s gap). DD-PBE0's and HISS's differed from the RPA's by 2 and 4% of it (root mean squares). No energy or level of this defect in an amorphous film was compared with a measurement, so those and their trends with composition are unchecked. We found no sound measured energy of a peroxide of In, Ga or Zn. In crystals, the enthalpies of making Li₂O₂, SrO₂ and BaO₂ from their metals' oxides and O₂ were compared with measured ones, at 298 K and with r²SCAN's harmonic modes. HSE06's were too high by 0.29 eV for each added O (a root mean square; 49% of their size), which misses our bar of 0.2 eV, DD-PBE0's by 49%, HISS's by 41% and r²SCAN's by 27%. HSE06's changes between metals were off by 17% of the measured changes, within our bar of 50%. In crystalline β-Ga₂O₃ a spin resonance is put down to a hole that traps itself on one O, though that is disputed. r²SCAN's search found none there, which is a miss. HSE06's direct relaxation was added after that, and so doesn't count, but traps one, with its level 0.14 eV (3% of the gap) over the valence edge. HSE06's gap of amorphous InGaZnO₄ is 21% under measured ones, and DD-PBE0's and HISS's are 8 to 9% over."], "members": [{"member": "cell 1, site 97", "HSE06, relaxed": 1.14}, {"member": "cell 2, site 127", "note": "Its defect led to a lower form of the cell. Its charges' forms lie 4.7 Å apart.", "HSE06, relaxed": 1.23}, {"member": "cell 3, site 90", "note": "Its charges' forms lie 3.6 Å apart.", "HSE06, relaxed": 1.09}, {"member": "cell 4, site 129", "r²SCAN": 0.25, "HSE06": 1.41, "DD-PBE0": 1.84, "HISS": 1.96, "HSE06, relaxed": 1.35}, {"member": "cell 5, site 144", "note": "Its charges' forms lie 3.6 Å apart.", "HSE06, relaxed": 1.48}, {"member": "cell 6, site 122", "HSE06, relaxed": 1.01}, {"member": "cell 7, site 127", "HSE06, relaxed": 1.3}]}, {"quantity": "the level (+1/0) over the valence edge, in eV", "methods_and_checks": ["Plane-wave PAW DFT in our DFT code, in periodic amorphous cells of about 72 metal atoms that a learned potential quenched and r²SCAN relaxed. r²SCAN found the structures, and the hybrids are single points there. DD-PBE0 has 1/ε∞ of exact exchange, and HISS is a double range-separated hybrid. Each site is an O that was chosen for having the largest share of its cell's highest filled level in r²SCAN. \"HSE06, relaxed\" is no single point, but has each structure converged again in HSE06. At each charge DFT relaxed starting structures about the site. Where a first round of those gave a form of the wanted sort, with an even number of electrons, a learned potential proposed more. The lowest form of that sort was taken, which needn't be the lowest in the cell. Where hops were searched, it then settled, step by step, into any lower minimum that it reaches with its charge kept, either over less than 0.2 eV or, if that minimum is no hop away, by a way no higher than its lowest hop. The film wasn't annealed about it. No atom comes or goes, and charge 0 is the perfect film. At +2 two O are bonded, as a peroxide. The first starts lay within about 3.5 Å of the chosen O, and were followed wherever they relaxed to. At +1 one hole is trapped, within 4.2 Å of the chosen O, and may lie on other atoms. A single hole counts as trapped if two atoms have at least 0.45 of its spin in r²SCAN, by Hirshfeld's moments. r²SCAN tends to spread a hole, and to distort the film too little about it. It may find none where a hybrid would, and the hybrids' single points may bind one too weakly. That, or a missed form, would make the correlation energy U too low. So a hole was also relaxed in HSE06 directly, with the metals pushed back from one O near the defect, and the spin set there. It began from r²SCAN's lowest minimum, or from the form with no hole, and r²SCAN's starts may include its result. In \"HSE06, relaxed\", levels and comparisons between sites take the lower of the two forms, unless that hole went over 4.2 Å away. Where it's over 0.1 eV the lower, those comparisons leave out the other methods' values that involve this charge, as a film's means always do. They leave out those values in every method where HSE06's hole didn't stay at the defect, and r²SCAN's lies over 0.2 eV above one that spread or went elsewhere. A formation energy has the Fermi level at the same method's conduction edge and has Kumagai and Oba's correction for a charge's images. A level (q/q′) is the Fermi level at which those charges' lowest forms tie. Unless they say otherwise, levels are counted from the same method's conduction edge in the perfect cell, with its atoms at rest, so a positive one is in the band. The valence edge is that cell's highest filled level, and a level under it means that the holes would rather be in the band. Two charges' forms may lie at different places, and what is calculated from both then includes the energy of that move. A site that has no such form, as one that traps nothing, has no value. At 30 sites of ten such defects in three compositions, r²SCAN's search was repeated with up to twice the starts and other random shakes. Of their 55 forms, 51 kept their energy within 0.05 eV. The other four differed by 0.3 to 0.5 eV (20 to 35% of r²SCAN's mean gap), two each way, so a search can miss a lower form. In cells four times as large, relaxed again in r²SCAN at the lower cutoff and with no new search, 55 formation energies moved by 0.13 eV, and 39 levels by 0.12 (root mean squares; both about 9% of that gap). Those of charged added O, of two holes and of two trapped electrons moved by up to 0.5. One lone hole spread further there. At the same structures, 16 r²SCAN levels differed in VASP by 0.04 eV, and 47 formation energies by 0.08 (root mean squares; 3 and 6% of that gap). From each method's conduction edge, 27 two-electron levels of added O, and of N, F or Cl in an O's place, lay on average 0.60 eV higher in r²SCAN than in the RPA with G₀W₀'s edge, and 0.42 higher in HSE06 (20 and 14% of G₀W₀'s gap). DD-PBE0's and HISS's differed from the RPA's by 2 and 4% of it (root mean squares). No energy or level of this defect in an amorphous film was compared with a measurement, so those and their trends with composition are unchecked. We found no sound measured energy of a peroxide of In, Ga or Zn. In crystals, the enthalpies of making Li₂O₂, SrO₂ and BaO₂ from their metals' oxides and O₂ were compared with measured ones, at 298 K and with r²SCAN's harmonic modes. HSE06's were too high by 0.29 eV for each added O (a root mean square; 49% of their size), which misses our bar of 0.2 eV, DD-PBE0's by 49%, HISS's by 41% and r²SCAN's by 27%. HSE06's changes between metals were off by 17% of the measured changes, within our bar of 50%. In crystalline β-Ga₂O₃ a spin resonance is put down to a hole that traps itself on one O, though that is disputed. r²SCAN's search found none there, which is a miss. HSE06's direct relaxation was added after that, and so doesn't count, but traps one, with its level 0.14 eV (3% of the gap) over the valence edge. HSE06's gap of amorphous InGaZnO₄ is 21% under measured ones, and DD-PBE0's and HISS's are 8 to 9% over."], "members": [{"member": "cell 1, site 97", "HSE06, relaxed": 0.72}, {"member": "cell 2, site 127", "note": "Its defect led to a lower form of the cell.", "HSE06, relaxed": 0.29}, {"member": "cell 3, site 90", "HSE06, relaxed": 0.26}, {"member": "cell 4, site 129", "r²SCAN": -0.5, "HSE06": 0.19, "DD-PBE0": 0.6, "HISS": 0.57, "HSE06, relaxed": 0.33}, {"member": "cell 5, site 144", "HSE06, relaxed": 0.27}, {"member": "cell 6, site 122", "HSE06, relaxed": 0.26}, {"member": "cell 7, site 127", "HSE06, relaxed": 0.34}]}, {"quantity": "the correlation energy U, which is the second electron's level less the first's, in eV", "methods_and_checks": ["Plane-wave PAW DFT in our DFT code, in periodic amorphous cells of about 72 metal atoms that a learned potential quenched and r²SCAN relaxed. r²SCAN found the structures, and the hybrids are single points there. DD-PBE0 has 1/ε∞ of exact exchange, and HISS is a double range-separated hybrid. Each site is an O that was chosen for having the largest share of its cell's highest filled level in r²SCAN. \"HSE06, relaxed\" is no single point, but has each structure converged again in HSE06. At each charge DFT relaxed starting structures about the site. Where a first round of those gave a form of the wanted sort, with an even number of electrons, a learned potential proposed more. The lowest form of that sort was taken, which needn't be the lowest in the cell. Where hops were searched, it then settled, step by step, into any lower minimum that it reaches with its charge kept, either over less than 0.2 eV or, if that minimum is no hop away, by a way no higher than its lowest hop. The film wasn't annealed about it. No atom comes or goes, and charge 0 is the perfect film. At +2 two O are bonded, as a peroxide. The first starts lay within about 3.5 Å of the chosen O, and were followed wherever they relaxed to. At +1 one hole is trapped, within 4.2 Å of the chosen O, and may lie on other atoms. A single hole counts as trapped if two atoms have at least 0.45 of its spin in r²SCAN, by Hirshfeld's moments. r²SCAN tends to spread a hole, and to distort the film too little about it. It may find none where a hybrid would, and the hybrids' single points may bind one too weakly. That, or a missed form, would make the correlation energy U too low. So a hole was also relaxed in HSE06 directly, with the metals pushed back from one O near the defect, and the spin set there. It began from r²SCAN's lowest minimum, or from the form with no hole, and r²SCAN's starts may include its result. In \"HSE06, relaxed\", levels and comparisons between sites take the lower of the two forms, unless that hole went over 4.2 Å away. Where it's over 0.1 eV the lower, those comparisons leave out the other methods' values that involve this charge, as a film's means always do. They leave out those values in every method where HSE06's hole didn't stay at the defect, and r²SCAN's lies over 0.2 eV above one that spread or went elsewhere. A formation energy has the Fermi level at the same method's conduction edge and has Kumagai and Oba's correction for a charge's images. A level (q/q′) is the Fermi level at which those charges' lowest forms tie. Unless they say otherwise, levels are counted from the same method's conduction edge in the perfect cell, with its atoms at rest, so a positive one is in the band. The valence edge is that cell's highest filled level, and a level under it means that the holes would rather be in the band. Two charges' forms may lie at different places, and what is calculated from both then includes the energy of that move. A site that has no such form, as one that traps nothing, has no value. At 30 sites of ten such defects in three compositions, r²SCAN's search was repeated with up to twice the starts and other random shakes. Of their 55 forms, 51 kept their energy within 0.05 eV. The other four differed by 0.3 to 0.5 eV (20 to 35% of r²SCAN's mean gap), two each way, so a search can miss a lower form. In cells four times as large, relaxed again in r²SCAN at the lower cutoff and with no new search, 55 formation energies moved by 0.13 eV, and 39 levels by 0.12 (root mean squares; both about 9% of that gap). Those of charged added O, of two holes and of two trapped electrons moved by up to 0.5. One lone hole spread further there. At the same structures, 16 r²SCAN levels differed in VASP by 0.04 eV, and 47 formation energies by 0.08 (root mean squares; 3 and 6% of that gap). From each method's conduction edge, 27 two-electron levels of added O, and of N, F or Cl in an O's place, lay on average 0.60 eV higher in r²SCAN than in the RPA with G₀W₀'s edge, and 0.42 higher in HSE06 (20 and 14% of G₀W₀'s gap). DD-PBE0's and HISS's differed from the RPA's by 2 and 4% of it (root mean squares). No energy or level of this defect in an amorphous film was compared with a measurement, so those and their trends with composition are unchecked. We found no sound measured energy of a peroxide of In, Ga or Zn. In crystals, the enthalpies of making Li₂O₂, SrO₂ and BaO₂ from their metals' oxides and O₂ were compared with measured ones, at 298 K and with r²SCAN's harmonic modes. HSE06's were too high by 0.29 eV for each added O (a root mean square; 49% of their size), which misses our bar of 0.2 eV, DD-PBE0's by 49%, HISS's by 41% and r²SCAN's by 27%. HSE06's changes between metals were off by 17% of the measured changes, within our bar of 50%. In crystalline β-Ga₂O₃ a spin resonance is put down to a hole that traps itself on one O, though that is disputed. r²SCAN's search found none there, which is a miss. HSE06's direct relaxation was added after that, and so doesn't count, but traps one, with its level 0.14 eV (3% of the gap) over the valence edge. HSE06's gap of amorphous InGaZnO₄ is 21% under measured ones, and DD-PBE0's and HISS's are 8 to 9% over."], "members": [{"member": "cell 1, site 97", "HSE06, relaxed": -0.42}, {"member": "cell 2, site 127", "note": "Its defect led to a lower form of the cell. Its charges' forms lie 4.7 Å apart.", "HSE06, relaxed": -0.94}, {"member": "cell 3, site 90", "note": "Its charges' forms lie 3.6 Å apart.", "HSE06, relaxed": -0.83}, {"member": "cell 4, site 129", "r²SCAN": -0.76, "HSE06": -1.22, "DD-PBE0": -1.24, "HISS": -1.38, "HSE06, relaxed": -1.02}, {"member": "cell 5, site 144", "note": "Its charges' forms lie 3.6 Å apart.", "HSE06, relaxed": -1.22}, {"member": "cell 6, site 122", "HSE06, relaxed": -0.75}, {"member": "cell 7, site 127", "HSE06, relaxed": -0.96}]}, {"quantity": "the formation energy at charge +2, in eV", "methods_and_checks": ["Plane-wave PAW DFT in our DFT code, in periodic amorphous cells of about 72 metal atoms that a learned potential quenched and r²SCAN relaxed. r²SCAN found the structures, and the hybrids are single points there. DD-PBE0 has 1/ε∞ of exact exchange, and HISS is a double range-separated hybrid. Each site is an O that was chosen for having the largest share of its cell's highest filled level in r²SCAN. \"HSE06, relaxed\" is no single point, but has each structure converged again in HSE06. At each charge DFT relaxed starting structures about the site. Where a first round of those gave a form of the wanted sort, with an even number of electrons, a learned potential proposed more. The lowest form of that sort was taken, which needn't be the lowest in the cell. Where hops were searched, it then settled, step by step, into any lower minimum that it reaches with its charge kept, either over less than 0.2 eV or, if that minimum is no hop away, by a way no higher than its lowest hop. The film wasn't annealed about it. No atom comes or goes, and charge 0 is the perfect film. At +2 two O are bonded, as a peroxide. The first starts lay within about 3.5 Å of the chosen O, and were followed wherever they relaxed to. At +1 one hole is trapped, within 4.2 Å of the chosen O, and may lie on other atoms. A single hole counts as trapped if two atoms have at least 0.45 of its spin in r²SCAN, by Hirshfeld's moments. r²SCAN tends to spread a hole, and to distort the film too little about it. It may find none where a hybrid would, and the hybrids' single points may bind one too weakly. That, or a missed form, would make the correlation energy U too low. So a hole was also relaxed in HSE06 directly, with the metals pushed back from one O near the defect, and the spin set there. It began from r²SCAN's lowest minimum, or from the form with no hole, and r²SCAN's starts may include its result. In \"HSE06, relaxed\", levels and comparisons between sites take the lower of the two forms, unless that hole went over 4.2 Å away. Where it's over 0.1 eV the lower, those comparisons leave out the other methods' values that involve this charge, as a film's means always do. They leave out those values in every method where HSE06's hole didn't stay at the defect, and r²SCAN's lies over 0.2 eV above one that spread or went elsewhere. A formation energy has the Fermi level at the same method's conduction edge and has Kumagai and Oba's correction for a charge's images. A level (q/q′) is the Fermi level at which those charges' lowest forms tie. Unless they say otherwise, levels are counted from the same method's conduction edge in the perfect cell, with its atoms at rest, so a positive one is in the band. The valence edge is that cell's highest filled level, and a level under it means that the holes would rather be in the band. Two charges' forms may lie at different places, and what is calculated from both then includes the energy of that move. A site that has no such form, as one that traps nothing, has no value. At 30 sites of ten such defects in three compositions, r²SCAN's search was repeated with up to twice the starts and other random shakes. Of their 55 forms, 51 kept their energy within 0.05 eV. The other four differed by 0.3 to 0.5 eV (20 to 35% of r²SCAN's mean gap), two each way, so a search can miss a lower form. In cells four times as large, relaxed again in r²SCAN at the lower cutoff and with no new search, 55 formation energies moved by 0.13 eV, and 39 levels by 0.12 (root mean squares; both about 9% of that gap). Those of charged added O, of two holes and of two trapped electrons moved by up to 0.5. One lone hole spread further there. At the same structures, 16 r²SCAN levels differed in VASP by 0.04 eV, and 47 formation energies by 0.08 (root mean squares; 3 and 6% of that gap). From each method's conduction edge, 27 two-electron levels of added O, and of N, F or Cl in an O's place, lay on average 0.60 eV higher in r²SCAN than in the RPA with G₀W₀'s edge, and 0.42 higher in HSE06 (20 and 14% of G₀W₀'s gap). DD-PBE0's and HISS's differed from the RPA's by 2 and 4% of it (root mean squares). No energy or level of this defect in an amorphous film was compared with a measurement, so those and their trends with composition are unchecked. We found no sound measured energy of a peroxide of In, Ga or Zn. In crystals, the enthalpies of making Li₂O₂, SrO₂ and BaO₂ from their metals' oxides and O₂ were compared with measured ones, at 298 K and with r²SCAN's harmonic modes. HSE06's were too high by 0.29 eV for each added O (a root mean square; 49% of their size), which misses our bar of 0.2 eV, DD-PBE0's by 49%, HISS's by 41% and r²SCAN's by 27%. HSE06's changes between metals were off by 17% of the measured changes, within our bar of 50%. In crystalline β-Ga₂O₃ a spin resonance is put down to a hole that traps itself on one O, though that is disputed. r²SCAN's search found none there, which is a miss. HSE06's direct relaxation was added after that, and so doesn't count, but traps one, with its level 0.14 eV (3% of the gap) over the valence edge. HSE06's gap of amorphous InGaZnO₄ is 21% under measured ones, and DD-PBE0's and HISS's are 8 to 9% over."], "members": [{"member": "cell 1, site 97", "r²SCAN": 2.18, "HSE06": 2.44, "DD-PBE0": 3.09, "HISS": 3.29, "HSE06, relaxed": 2.49}, {"member": "cell 2, site 127", "note": "Its defect led to a lower form of the cell.", "r²SCAN": 2.58, "HSE06": 2.78, "DD-PBE0": 3.42, "HISS": 3.46, "HSE06, relaxed": 2.83}, {"member": "cell 3, site 90", "r²SCAN": 2.5, "HSE06": 2.85, "DD-PBE0": 3.51, "HISS": 3.66, "HSE06, relaxed": 2.91}, {"member": "cell 4, site 129", "r²SCAN": 2.51, "HSE06": 2.84, "DD-PBE0": 3.5, "HISS": 3.7, "HSE06, relaxed": 2.88}, {"member": "cell 5, site 144", "r²SCAN": 2.25, "HSE06": 2.62, "DD-PBE0": 3.29, "HISS": 3.66, "HSE06, relaxed": 2.68}, {"member": "cell 6, site 122", "r²SCAN": 2.96, "HSE06": 3.26, "DD-PBE0": 3.92, "HISS": 4.12, "HSE06, relaxed": 3.3}, {"member": "cell 7, site 127", "r²SCAN": 2.59, "HSE06": 2.87, "DD-PBE0": 3.53, "HISS": 3.7, "HSE06, relaxed": 2.87}], "agreement": {"margin": 0.05, "all methods": {"on_each_member's_sign": {"agree": 7, "disagree": 0}, "on_each_pair's_order": {"agree": 11, "disagree": 3, "too_close_to_tell": 7}}, "HSE06 against r²SCAN": {"on_each_member's_sign": {"agree": 7, "disagree": 0}, "on_each_pair's_order": {"agree": 15, "disagree": 2, "too_close_to_tell": 4}, "mean_difference": 0.299, "mean_absolute_difference_as_percent_of_the_mean_size": 11.9, "mean_absolute_difference_in_changes_between_members_as_percent_of_their_mean_size": 23.9}, "DD-PBE0 against r²SCAN": {"on_each_member's_sign": {"agree": 7, "disagree": 0}, "on_each_pair's_order": {"agree": 15, "disagree": 2, "too_close_to_tell": 4}, "mean_difference": 0.956, "mean_absolute_difference_as_percent_of_the_mean_size": 38.1, "mean_absolute_difference_in_changes_between_members_as_percent_of_their_mean_size": 27.4}, "HISS against r²SCAN": {"on_each_member's_sign": {"agree": 7, "disagree": 0}, "on_each_pair's_order": {"agree": 11, "disagree": 3, "too_close_to_tell": 7}, "mean_difference": 1.15, "mean_absolute_difference_as_percent_of_the_mean_size": 45.6, "mean_absolute_difference_in_changes_between_members_as_percent_of_their_mean_size": 58.1}, "HSE06, relaxed against r²SCAN": {"on_each_member's_sign": {"agree": 7, "disagree": 0}, "on_each_pair's_order": {"agree": 15, "disagree": 1, "too_close_to_tell": 5}, "mean_difference": 0.341, "mean_absolute_difference_as_percent_of_the_mean_size": 13.6, "mean_absolute_difference_in_changes_between_members_as_percent_of_their_mean_size": 27.7}}}, {"quantity": "the formation energy at charge +1, in eV", "methods_and_checks": ["Plane-wave PAW DFT in our DFT code, in periodic amorphous cells of about 72 metal atoms that a learned potential quenched and r²SCAN relaxed. r²SCAN found the structures, and the hybrids are single points there. DD-PBE0 has 1/ε∞ of exact exchange, and HISS is a double range-separated hybrid. Each site is an O that was chosen for having the largest share of its cell's highest filled level in r²SCAN. \"HSE06, relaxed\" is no single point, but has each structure converged again in HSE06. At each charge DFT relaxed starting structures about the site. Where a first round of those gave a form of the wanted sort, with an even number of electrons, a learned potential proposed more. The lowest form of that sort was taken, which needn't be the lowest in the cell. Where hops were searched, it then settled, step by step, into any lower minimum that it reaches with its charge kept, either over less than 0.2 eV or, if that minimum is no hop away, by a way no higher than its lowest hop. The film wasn't annealed about it. No atom comes or goes, and charge 0 is the perfect film. At +2 two O are bonded, as a peroxide. The first starts lay within about 3.5 Å of the chosen O, and were followed wherever they relaxed to. At +1 one hole is trapped, within 4.2 Å of the chosen O, and may lie on other atoms. A single hole counts as trapped if two atoms have at least 0.45 of its spin in r²SCAN, by Hirshfeld's moments. r²SCAN tends to spread a hole, and to distort the film too little about it. It may find none where a hybrid would, and the hybrids' single points may bind one too weakly. That, or a missed form, would make the correlation energy U too low. So a hole was also relaxed in HSE06 directly, with the metals pushed back from one O near the defect, and the spin set there. It began from r²SCAN's lowest minimum, or from the form with no hole, and r²SCAN's starts may include its result. In \"HSE06, relaxed\", levels and comparisons between sites take the lower of the two forms, unless that hole went over 4.2 Å away. Where it's over 0.1 eV the lower, those comparisons leave out the other methods' values that involve this charge, as a film's means always do. They leave out those values in every method where HSE06's hole didn't stay at the defect, and r²SCAN's lies over 0.2 eV above one that spread or went elsewhere. A formation energy has the Fermi level at the same method's conduction edge and has Kumagai and Oba's correction for a charge's images. A level (q/q′) is the Fermi level at which those charges' lowest forms tie. Unless they say otherwise, levels are counted from the same method's conduction edge in the perfect cell, with its atoms at rest, so a positive one is in the band. The valence edge is that cell's highest filled level, and a level under it means that the holes would rather be in the band. Two charges' forms may lie at different places, and what is calculated from both then includes the energy of that move. A site that has no such form, as one that traps nothing, has no value. At 30 sites of ten such defects in three compositions, r²SCAN's search was repeated with up to twice the starts and other random shakes. Of their 55 forms, 51 kept their energy within 0.05 eV. The other four differed by 0.3 to 0.5 eV (20 to 35% of r²SCAN's mean gap), two each way, so a search can miss a lower form. In cells four times as large, relaxed again in r²SCAN at the lower cutoff and with no new search, 55 formation energies moved by 0.13 eV, and 39 levels by 0.12 (root mean squares; both about 9% of that gap). Those of charged added O, of two holes and of two trapped electrons moved by up to 0.5. One lone hole spread further there. At the same structures, 16 r²SCAN levels differed in VASP by 0.04 eV, and 47 formation energies by 0.08 (root mean squares; 3 and 6% of that gap). From each method's conduction edge, 27 two-electron levels of added O, and of N, F or Cl in an O's place, lay on average 0.60 eV higher in r²SCAN than in the RPA with G₀W₀'s edge, and 0.42 higher in HSE06 (20 and 14% of G₀W₀'s gap). DD-PBE0's and HISS's differed from the RPA's by 2 and 4% of it (root mean squares). No energy or level of this defect in an amorphous film was compared with a measurement, so those and their trends with composition are unchecked. We found no sound measured energy of a peroxide of In, Ga or Zn. In crystals, the enthalpies of making Li₂O₂, SrO₂ and BaO₂ from their metals' oxides and O₂ were compared with measured ones, at 298 K and with r²SCAN's harmonic modes. HSE06's were too high by 0.29 eV for each added O (a root mean square; 49% of their size), which misses our bar of 0.2 eV, DD-PBE0's by 49%, HISS's by 41% and r²SCAN's by 27%. HSE06's changes between metals were off by 17% of the measured changes, within our bar of 50%. In crystalline β-Ga₂O₃ a spin resonance is put down to a hole that traps itself on one O, though that is disputed. r²SCAN's search found none there, which is a miss. HSE06's direct relaxation was added after that, and so doesn't count, but traps one, with its level 0.14 eV (3% of the gap) over the valence edge. HSE06's gap of amorphous InGaZnO₄ is 21% under measured ones, and DD-PBE0's and HISS's are 8 to 9% over."], "members": [{"member": "cell 1, site 97", "HSE06, relaxed": 1.46}, {"member": "cell 2, site 127", "note": "Its defect led to a lower form of the cell.", "HSE06, relaxed": 1.88}, {"member": "cell 3, site 90", "HSE06, relaxed": 1.87}, {"member": "cell 4, site 129", "r²SCAN": 1.63, "HSE06": 2.03, "DD-PBE0": 2.37, "HISS": 2.54, "HSE06, relaxed": 1.95}, {"member": "cell 5, site 144", "HSE06, relaxed": 1.95}, {"member": "cell 6, site 122", "HSE06, relaxed": 2.02}, {"member": "cell 7, site 127", "HSE06, relaxed": 1.91}]}]}